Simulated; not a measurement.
{"reaction": "Zn(OtBu)2 + HF → ZnF(OtBu) + tBuOH", "what": "Exchange of OtBu in bis(tert-butoxo)zinc with HF, in the gas", "ligands": {"OtBu": "tert-butoxo"}, "about": "Each species is calculated as one uncharged molecule in vacuum, in its lowest form found, whatever its form in a real solid, liquid or vapour. Molecules are chosen to fill series, and some have never been made.", "series": ["Exchange of X in ZnX2 with HF, in the gas", "Exchange of OtBu in Zn(OtBu)2 with a co-reactant, in the gas"], "method": {"program": "The DFT code, in Gaussian basis sets, with all electrons and scalar relativity (X2C).", "structures": "Shapes, conformers and spins were searched with the learned potential OrbMol-v2. The lowest few of each spin were then relaxed in PBE0-D3(BJ), which also gave the harmonic vibrations. That used x2c-TZVPPall on C and H, and the energies' basis on other atoms.", "energies": "Single points on those structures, each with a search for lower electronic states, in x2c-TZVPPall (quadruple zeta from K on) with added diffuse functions, and with no counterpoise correction. Open shells are unrestricted, and so is a singlet where that lowers it. Each species has the spin that is lowest in ωB97M-V, which is the main method. ωB97M(2) is a double hybrid.", "CCSD(T)": "On restricted Hartree–Fock orbitals, in x2c-TZVPPall, plus MP2's change on going to x2c-QZVPPall with added diffuse functions. Hf to Hg instead have cc-pwCVTZ-PP and cc-pwCVQZ-PP, with core potentials. The valence is correlated, with any shells just under it, and the rest is frozen. It isn't extrapolated to a complete basis.", "thermal_terms": "An ideal gas at 1 bar, of rigid rotors with PBE0-D3(BJ)'s unscaled harmonic vibrations. The entropy of modes under about 100 cm⁻¹ is damped by Grimme's formula. Only one conformer counts, so entropies and free energies of floppy molecules are rough. All the methods share these terms, and the spin–orbit shift.", "charges_and_bond_orders": "Intrinsic charges and spin populations come from the DFT code's own form of intrinsic atomic orbitals, and bond orders are Wiberg–Mayer indices in similar orbitals.", "spin_orbit_coupling": "Only degenerate radicals' first-order lowering is counted, from their PBE0 orbitals, or for a free atom from the DFT code's built-in PBE atom."}, "check_against_measurements": "This reaction counts as unchecked, as the check had too few cases like it. On 30 measured exchange enthalpies (nearly all the mean, per ligand, of replacing all of a centre's halides, methyls or hydrides with HF or water), ωB97M-V is off by a mean of 5 kJ/mol (11%), and passes the marks that were set beforehand.", "check_of_the_search": "Of 139 random reactions that were searched again, with 2.5 times the effort and other random starts, 0 of 263 species and 2 of 32 saddles came out over 4 kJ/mol lower. The largest fall in a barrier was 41 kJ/mol (13%). The reaction enthalpies moved by a mean of 0.1 kJ/mol (0.04%). That leaves out 1 whose repeat hadn't ended.", "products_less_reactants": {"enthalpy_at_298_K_kJ_per_mol": {"ωB97M-V": -30.7, "PBE0-D3(BJ)": -28.7, "r²SCAN-D4": -29.1, "ωB97M(2)": -25.4, "CCSD(T)": -16.6}, "agreement": "The 5 values agree on its sign. They span 14 kJ/mol, or 46% of ωB97M-V's.", "its_parts_kJ_per_mol": {"ωB97M-V electronic energy": -34.2, "spin–orbit shift": 0.0, "PBE0-D3(BJ) zero-point energy": 8.0, "heating to 298 K": -4.5}, "PBE0-D3(BJ)_entropy_at_298_K_J_per_mol_K": 34, "ωB97M-V_Gibbs_energy_at_1_bar_kJ_per_mol": {"298 K": -41, "500 K": -50, "700 K": -59}, "D3(BJ)_dispersion's_part_of_PBE0's_value_kJ_per_mol": 8.1}, "barrier": {"path": "One step, in the reactant's spin, in which one molecule of the co-reactant binds to the centre, and passes a hydrogen to the leaving ligand's donor atom. No other mechanism was searched, and one may be faster. Any complex of the two reactants isn't calculated here. Where a Lewis acid meets a base such as NH3 or H2O, the barrier from their complex can be higher by 100 kJ/mol or more.", "search": "It's the lowest found in 40 tries with the learned potential OrbMol-v2, refined in PBE0-D3(BJ). Only the potential's own saddle, which lies close by, was followed downhill to both sides.", "check_against_measurements": "This kind of step is unchecked, as the check had no such case. A check on 9 measured activation energies (of β-hydride elimination from alkyls of B, Al and Ga, and of the decay of SiH4, Si2H6 and GeH4) missed its marks, as only 5 gave a saddle in PBE0. With ωB97M-V added for such saddles, 9 of the same cases give one, and ωB97M-V is off by a mean of 10 kJ/mol (6.3%), and most on Si2H6, whose saddle lies under its products. Its changes between like molecules are 83% off, and too few are clear for a verdict.", "notes": ["The saddle lies below the separate reactants, which first bind to each other.", "In enthalpy the saddle lies below the separate products, so parting those takes more than this barrier."], "from_the_separate_reactants_to_the_saddle_without_tunnelling": {"enthalpy_at_298_K_kJ_per_mol": {"ωB97M-V": -53.0, "PBE0-D3(BJ)": -54.7, "r²SCAN-D4": -61.5, "ωB97M(2)": -47.9, "CCSD(T)": -50.7}, "agreement": "The 5 values agree on its sign. They span 14 kJ/mol, or 26% of ωB97M-V's.", "its_parts_kJ_per_mol": {"ωB97M-V electronic energy": -49.7, "spin–orbit shift": 0.0, "PBE0-D3(BJ) zero-point energy": 2.0, "heating to 298 K": -5.3}, "PBE0-D3(BJ)_entropy_at_298_K_J_per_mol_K": -146, "ωB97M-V_Gibbs_energy_at_1_bar_kJ_per_mol": {"298 K": -9, "500 K": 21, "700 K": 53}, "D3(BJ)_dispersion's_part_of_PBE0's_value_kJ_per_mol": -5.6}, "saddle_in_PBE0-D3(BJ)": {"imaginary_wavenumber_cm⁻¹": 338, "breaking": [{"bond": "F–H", "length_Å": 1.11, "order": 0.41}, {"bond": "Zn–O", "length_Å": 1.865, "order": 0.32}], "forming": [{"bond": "O–H", "length_Å": 1.251, "order": 0.4}, {"bond": "Zn–F", "length_Å": 2.164, "order": 0.09}], "moving_hydrogen's_intrinsic_charge_e": 0.41, "centre's_intrinsic_charge_e": 1.46, "atoms_Å": "Zn 0.000 0.000 0.000; C -0.549 -0.119 -3.390; C -1.051 1.019 -2.520; C -0.005 2.119 -2.413; C -2.362 1.572 -3.052; O -1.325 0.484 -1.220; H 0.382 -0.530 -2.990; H -1.289 -0.920 -3.431; H -0.353 0.225 -4.407; H -0.342 2.909 -1.740; H 0.198 2.563 -3.389; H 0.941 1.718 -2.031; H -3.116 0.784 -3.088; H -2.730 2.371 -2.406; H -2.232 1.976 -4.057; C 3.085 -1.294 2.282; C 1.873 -0.416 2.005; C 2.283 1.051 1.961; C 0.808 -0.631 3.073; O 1.378 -0.821 0.738; H 3.835 -1.152 1.503; H 2.791 -2.345 2.287; H 3.533 -1.052 3.248; H 2.721 1.374 2.908; H 1.412 1.687 1.767; H 3.016 1.211 1.169; H -0.065 -0.001 2.877; H 1.182 -0.379 4.068; H 0.489 -1.675 3.078; F -1.312 1.530 0.787; H -1.558 1.247 -0.257"}}, "rates": {"method": "Transition-state theory for this one path, with no tunnelling or recrossing, for a free precursor molecule in 100 Pa of the co-reactant. It's capped where the step or its reverse would outrun the collisions of hard spheres 5 Å across. Where the two bind by over about 90 kJ/mol, most of the precursor can be held as their complex, and reacts more slowly than this. It's the forward rate alone, in the high-pressure limit, so a small molecule at a reactor's pressure can be far slower, and a surface far faster. The rates aren't checked against measurements, and an error of 10 kJ/mol changes one 8-fold at 300 °C. The methods share their entropies, whose error can be tenfold too, and isn't in the spread.", "200 °C": "In every method it's at the cap that the reactants' meeting sets, 10^6.9 per s, so the energies don't limit it.", "300 °C": {"log10_of_the_rate_per_s": {"ωB97M-V": 6.9, "PBE0-D3(BJ)": 6.9, "r²SCAN-D4": 6.9, "ωB97M(2)": 6.6, "CCSD(T)": 6.9}, "spread_across_methods_in_powers_of_ten": 0.3, "at the cap that the reactants' meeting sets": ["ωB97M-V", "PBE0-D3(BJ)", "r²SCAN-D4"]}, "400 °C": {"log10_of_the_rate_per_s": {"ωB97M-V": 6.4, "PBE0-D3(BJ)": 6.5, "r²SCAN-D4": 6.9, "ωB97M(2)": 6.0, "CCSD(T)": 6.2}, "spread_across_methods_in_powers_of_ten": 0.9, "at the cap that the reactants' meeting sets": ["r²SCAN-D4"], "in_ωB97M-V": {"set_by": "the saddle", "ΔH_kJ_per_mol": -55, "log10_of_the_prefactor_of_exp(−ΔH/RT)_per_s": 2.1}}}, "species": [{"species": "Zn(OtBu)2", "name": "bis(tert-butoxo)zinc", "formula": "C8H18O2Zn", "spin": "singlet", "starts_relaxed": {"by the learned potential": 32, "by DFT, until clearly higher": 3}, "in_PBE0-D3(BJ)": {"bonds_to_the_centre": [{"ligand": "OtBu", "count": 2, "distances_Å": {"Zn–O": 1.758}, "bond_order": 0.48, "relaxed_force_constant_N_per_m": 356, "ligand's_intrinsic_charge_e": -0.7}], "angles_degrees": {"O–Zn–O": [174]}, "centre's_charge_e": {"intrinsic": 1.41, "Bader": 1.21}, "dipole_moment_D": 1.52, "highest_filled_level_eV": -7.35, "orbital_gap_eV": 6.67, "zero_point_energy_kJ_per_mol": 657.6, "entropy_at_298_K_J_per_mol_K": 511, "strongest_harmonic_infrared_bands_[cm⁻¹,km/mol]": [[1008, 219], [1218, 210], [3026, 109], [3102, 165], [3136, 160]], "atoms_Å": "Zn 0.000 0.000 0.000; C -1.136 -0.197 -2.997; C -1.687 0.854 -2.041; C -0.947 2.173 -2.230; C -3.178 1.049 -2.281; O -1.558 0.413 -0.703; H -0.060 -0.334 -2.838; H -1.633 -1.154 -2.830; H -1.278 0.091 -4.041; H -1.316 2.915 -1.520; H -1.075 2.566 -3.241; H 0.126 2.039 -2.061; H -3.706 0.108 -2.125; H -3.574 1.784 -1.579; H -3.372 1.396 -3.298; C 1.316 -2.709 1.211; C 2.187 -1.559 0.722; C 2.577 -1.780 -0.735; C 3.436 -1.444 1.585; O 1.497 -0.332 0.861; H 0.416 -2.799 0.592; H 1.005 -2.532 2.242; H 1.844 -3.664 1.166; H 3.166 -2.691 -0.863; H 3.162 -0.934 -1.099; H 1.682 -1.876 -1.361; H 4.048 -0.607 1.245; H 4.035 -2.356 1.539; H 3.155 -1.262 2.623"}}, {"species": "HF", "name": "hydrogen fluoride", "formula": "HF", "smiles": "F", "spin": "singlet"}, {"species": "ZnF(OtBu)", "name": "(tert-butoxo)fluorozinc", "formula": "C4H9FOZn", "spin": "singlet", "starts_relaxed": {"by the learned potential": 32, "by DFT, until clearly higher": 2}, "in_PBE0-D3(BJ)": {"bonds_to_the_centre": [{"ligand": "F", "count": 1, "distances_Å": {"Zn–F": 1.728}, "bond_order": 0.38, "relaxed_force_constant_N_per_m": 412, "ligand's_intrinsic_charge_e": -0.78}, {"ligand": "OtBu", "count": 1, "distances_Å": {"Zn–O": 1.751}, "bond_order": 0.52, "relaxed_force_constant_N_per_m": 365, "ligand's_intrinsic_charge_e": -0.68}], "angles_degrees": {"F–Zn–O": [175]}, "centre's_charge_e": {"intrinsic": 1.46, "Bader": 1.28}, "dipole_moment_D": 2.41, "highest_filled_level_eV": -7.76, "orbital_gap_eV": 6.55, "zero_point_energy_kJ_per_mol": 334.1, "entropy_at_298_K_J_per_mol_K": 394, "strongest_harmonic_infrared_bands_[cm⁻¹,km/mol]": [[726, 61], [1000, 110], [1222, 108], [3024, 52], [3102, 66]], "atoms_Å": "Zn 0.000 0.000 0.000; F -0.242 1.480 -0.857; C 0.688 -3.649 1.592; C 0.611 -2.672 0.427; C -0.421 -3.142 -0.589; C 1.976 -2.530 -0.234; O 0.210 -1.431 0.987; H -0.286 -3.728 2.078; H 0.991 -4.641 1.252; H 1.410 -3.295 2.328; H -0.168 -4.124 -0.995; H -1.407 -3.202 -0.125; H -0.479 -2.444 -1.432; H 1.925 -1.830 -1.075; H 2.704 -2.152 0.485; H 2.335 -3.484 -0.624"}}, {"species": "tBuOH", "name": "tert-butanol", "formula": "C4H10O", "smiles": "CC(C)(C)O", "spin": "singlet"}], "run_times": ["search over shapes, conformers and spins, with the learned potential OrbMol-v2, 4 runs (2 to 29 atoms): 10 to 130 s each on 4 vCPUs (AMD EPYC).", "PBE0-D3(BJ) relaxations and vibrations, in the DFT code (29 atoms): 481 s on 16 vCPUs (AMD EPYC).", "single points in four functionals, with PBE0's charges and bond orders, in the DFT code, 2 runs (29 to 31 atoms): 158 to 173 s each on 16 vCPUs (AMD EPYC).", "PBE0-D3(BJ) relaxations and vibrations, in the DFT code, 2 runs (2 to 15 atoms): 4 to 30 s each on 4 vCPUs (AMD EPYC).", "single points in four functionals, with PBE0's charges and bond orders, in the DFT code, 2 runs (2 to 15 atoms): 9 to 38 s each on 4 vCPUs (AMD EPYC).", "PBE0-D3(BJ) relaxations and vibrations, in the DFT code (16 atoms): 172 s on 8 vCPUs (AMD EPYC).", "single points in four functionals, with PBE0's charges and bond orders, in the DFT code (16 atoms): 88 s on 8 vCPUs (AMD EPYC).", "CCSD(T) in a triple-zeta basis, and MP2 in a quadruple-zeta one, in the DFT code, 2 runs (29 to 31 atoms): 35 to 50 s each on one H200.", "CCSD(T) in a triple-zeta basis, and MP2 in a quadruple-zeta one, in the DFT code (2 atoms): 3 s on 4 vCPUs (AMD EPYC).", "CCSD(T) in a triple-zeta basis, and MP2 in a quadruple-zeta one, in the DFT code, 2 runs (15 to 16 atoms): 28 to 374 s each on 16 vCPUs (AMD EPYC).", "search for the saddle point, with the learned potential OrbMol-v2 (31 atoms): 1,250 s on 4 vCPUs (AMD EPYC).", "PBE0-D3(BJ) saddle search and vibrations, in the DFT code (31 atoms): 213 s on 16 vCPUs (AMD EPYC)."]}